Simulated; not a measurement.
{"formula": "Sr2ZrIrO6", "space_group": "P2_1/c", "property": "electric field gradients and quadrupole couplings", "method": {"name": "r²SCAN", "program": "dft", "known_error": "These runs use the DFT code's usual PAW data, as the ground state did."}, "notes": ["The gradients are for atoms at rest. Vzz is the tensor's principal value of largest size. A coupling is the size of eQVzz/h, for the isotope's tabulated quadrupole moment Q (Stone, IAEA, INDC(NDS)-0833, 2021). A site's number counts its element's sites in the structure's order.", "Spin–orbit coupling is left out, which can move the gradients at and beside Ir. In our tests it moved some heavy elements' by next to nothing, and Bi's in Bi₂Se₃ by over half.", "The gradients are those of the magnetic state, whose order, uneven filling of the orbitals or slight distortion can give a site a gradient or an asymmetry that the structure's symmetry forbids. Where it makes a site's atoms differ, the largest is given. An NQR line leaves out the hyperfine field of that order, which would split it.", "The gradient at Ir depends on how its open d shell is filled, which spin–orbit coupling, left out here, can change. In our tests on four salts of Fe with nearly degenerate d orbitals, the splittings were mostly 1.6 to 3 times too large.", "The remaining notes are on the crystal's structure and ground state.", "Without a U, r²SCAN can turn an insulating oxide or halide with moments into a metal.", "The magnetic orders were compared without spin–orbit coupling, which is strong on Ir, and can change which is lowest.", "r²SCAN can give a metal moments that are too large, or that the real one lacks, and can choose the wrong order."], "caution": "Some of these results are doubtful; see the notes after them.", "structure": {"cell": {"a": 5.71, "b": 5.683, "c": 9.857, "beta": 125.31}, "sites": [["Sr", "4e", 0.2541, 0.0166, 0.751], ["Zr", "2a", 0, 0, 0], ["Ir", "2d", 0.5, 0, 0.5], ["O", "4e", 0.2026, 0.0052, 0.2547], ["O", "4e", 0.2588, 0.7226, 0.027], ["O", "4e", 0.3046, 0.2316, 0.0271]], "relaxed_in": "r²SCAN", "starting_structure": "a guess, made by putting other elements into another crystal's structure, and relaxing or resizing it with learned potentials"}, "values": {"sites": {"Sr": {"Vzz_1e21_V_per_m2": -3.26, "asymmetry": 0.68, "isotope": "87Sr", "quadrupole_coupling_size_MHz": 24.0, "highest_NQR_line_MHz": 3.85}, "Zr": {"Vzz_1e21_V_per_m2": 0.53, "asymmetry": 0.68, "isotope": "91Zr", "quadrupole_coupling_size_MHz": 2.25, "highest_NQR_line_MHz": 0.629}, "Ir": {"Vzz_1e21_V_per_m2": -1.77, "asymmetry": 0.93, "Vzz_axis": "at 45° to its shortest bond (to O)", "isotope": "191Ir", "quadrupole_coupling_size_MHz": 35.0, "highest_NQR_line_MHz": 19.8}, "O1": {"Vzz_1e21_V_per_m2": 6.87, "asymmetry": 0.12, "isotope": "17O", "quadrupole_coupling_size_MHz": 4.25, "highest_NQR_line_MHz": 1.27}, "O2": {"Vzz_1e21_V_per_m2": 6.86, "asymmetry": 0.12, "isotope": "17O", "quadrupole_coupling_size_MHz": 4.25, "highest_NQR_line_MHz": 1.27}, "O3": {"Vzz_1e21_V_per_m2": 6.84, "asymmetry": 0.15, "isotope": "17O", "quadrupole_coupling_size_MHz": 4.24, "highest_NQR_line_MHz": 1.27}}}, "ground_state": {"method": "r²SCAN", "program": "dft", "energy_above_hull_meV_per_atom": 0, "magnetic_order": "ferromagnetic"}, "notes_on_the_results": {"notes": ["At Ir, a coarser mesh of k-points changes the gradient by 15%.", "By Löwdin's projections in the DFT code, Ir's d orbitals hold 7.00 electrons, and dxy + dx²−y² − (dxz + dyz)/2 − dz² is −0.04, with z along the axis of Vzz. These counts move charge from anions to cations, so they compare only between sites with like neighbours, and to about 0.03 electron. A positive imbalance makes Vzz more positive, but uneven p orbitals, which aren't counted, often outweigh it.", "The gradient at Ir is less sure than the known error says.", "At Sr, Zr, O1, O2 and O3, a coarser mesh of k-points may change the gradient by up to a quarter, or by 0.04 × 10²¹ V/m² where it is small.", "Where the asymmetry is near 1, Vzz's sign and axis say little.", "The remaining notes are on the crystal's structure and ground state.", "We don't give the band gap with spin–orbit coupling, which is in doubt."]}, "run_times": {"this_property": ["r²SCAN single point with electric field gradients (20 atoms, 756 k-points, spin-polarised): 84 s on 16 vCPUs (Intel Xeon).", "r²SCAN single point with electric field gradients on a coarser k-mesh as a check (20 atoms, 350 k-points, spin-polarised): 96 s on 16 vCPUs (Intel Xeon).", "r²SCAN single point (20 atoms, 384 k-points, spin-polarised): 79 s on 16 vCPUs (AMD EPYC).", "Together these used 69 vCPU-minutes."]}}